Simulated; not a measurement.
{"formula": "La2FeRuSi2", "space_group": "P-4m2", "property": "orbital make-up of the electronic states", "method": {"name": "r²SCAN, with Löwdin's projections of the states", "program": "our DFT code", "known_error": "In our tests on 61 crystals, our DFT code and VASP agreed within 0.05 eV on a centre and 1 point on a share nine times in ten, but another choice of orbitals often changes a share by 10 to 60% of itself, and typically moves a centre by 0.1 eV, or by 0.3 for an early metal's d and 0.7 for a metal's p."}, "notes": ["Our DFT code projects the states on free atoms' orbitals, made orthogonal by Löwdin's method, and our own script averages over energy, so counts and shares are approximate.", "A shell's centre is the mean energy of the middle 80% of its filled states, over all its element's atoms, and its marks are the means around their 10% and 90% points. Its count includes its share of the bonds, so a formally empty shell has one too.", "Energies are from the Fermi level, and states are counted down to −12 eV, or −17 for La 5d and Si 3p. A shell may have gaps between its marks, so its centre is a mean and needn't be a level. Weight in a distant band can pull a mark far out, and the centre too.", "Densities of states are of both spins, and are converged to about 5%, except beside narrow peaks and in dips. Those at the Fermi level are averaged over about 0.1 eV, so beside a steep edge they take in its tail.", "The rest of the states lies in shells that aren't named, such as most elements' outer s, or in no orbital, as between the atoms. Most metals' empty p shells aren't projected on, so their neighbours' counts and shares take in part of that weight.", "The d shell of La is wide enough to take in part of the neighbours' states, so its weight in the filled states and at the Fermi level can be too high.", "The f shell of La is empty in the free atom, so its count is mixed in from other states, and its weight in the filled states and at the Fermi level depends much on the projection.", "The remaining notes are on the crystal's structure and ground state.", "r²SCAN puts the magnetic metals Cr, Fe and Co too low in energy beside many of their compounds, so one that has been made can seem unstable, most of all where that element is among its competing phases.", "r²SCAN can give a metal moments that are too large, or that the real one lacks, and can choose the wrong order."], "structure": {"cell": {"a": 4.19, "c": 7.124}, "sites": [["La", "2g", 0, 0.5, 0.3116], ["Fe", "1a", 0, 0, 0], ["Ru", "1b", 0.5, 0.5, 0], ["Si", "2g", 0, 0.5, 0.8377]], "relaxed_in": "r²SCAN", "starting_structure": "a calculated one from the Open Quantum Materials Database"}, "values": {"filled_shells": {"La 5d": {"electrons_per_atom": 2.3, "centre_eV": -2.01, "lower_mark_eV": -6.4, "upper_mark_eV": -0.2}, "La 4f": {"electrons_per_atom": 0.2, "centre_eV": -1.7, "lower_mark_eV": -4.6, "upper_mark_eV": -0.2}, "Fe 3d": {"electrons_per_atom": 7.0, "centre_eV": -1.59, "lower_mark_eV": -3.4, "upper_mark_eV": -0.4}, "Ru 4d": {"electrons_per_atom": 7.4, "centre_eV": -2.72, "lower_mark_eV": -5.0, "upper_mark_eV": -0.9}, "Si 3p": {"electrons_per_atom": 2.8, "centre_eV": -2.97, "lower_mark_eV": -4.8, "upper_mark_eV": -1.0}}, "states_at_the_fermi_level_per_eV_per_atom": 0.66, "mean_states_per_eV_per_atom_in_ranges_from_the_fermi_level": {"−1.5 to 0 eV": 1.06, "−0.3 to 0 eV": 0.82, "0 to 0.3 eV": 0.67, "0 to 1.5 eV": 0.76}, "shares_at_the_fermi_level_percent": {"La 5d": 45, "Fe 3d": 23, "Si 3p": 11, "Ru 4d": 10, "La 4f": 4, "the rest": 8}, "states_at_the_fermi_level_per_eV_per_atom_of_its_element": {"La 5d": 0.89, "La 4f": 0.073, "Fe 3d": 0.91, "Ru 4d": 0.41, "Si 3p": 0.21}}, "ground_state": {"method": "r²SCAN", "program": "our DFT code", "energy_above_hull_meV_per_atom": 75, "magnetic_order": "antiferromagnetic"}, "notes_on_the_results": {"notes": ["Within 1.5 eV of the Fermi level the density of states, per eV and atom and averaged over about 0.1 eV, is highest (1.53) at −1.35 eV. It stays above half of that from −1.63 to −0.48 eV, which reaches beyond those 1.5 eV. Within 1.5 eV of the Fermi level it is lowest (0.35) at +0.40 eV."]}, "run_times": {"this_property": ["Our DFT code, r²SCAN single point with density of states (12 atoms, 7×7×7 k-mesh, 12×12×12 k-mesh for the density of states, spin-polarised): 2.3 min on 16 vCPUs (AMD EPYC)."]}}